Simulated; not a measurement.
{"formula": "HoPdGa", "space_group": "Pnma", "property": "surface energy and work function", "of": {"face": "(1 0 1)", "termination": "HoPd, with Ho at 0.15 Å beneath it as cut"}, "method": {"name": "r²SCAN on a slab", "program": "our DFT code", "known_error": "In our r²SCAN tests, work functions were 0.2 eV too low on average and up to 0.7 (37 faces of 16 crystals), and five elements' mean surface energies within 21% of measurement; compounds' are untested."}, "notes": ["The surface stress is rough: in our test on one face of a metal, it went from 0.8 to 1.9 N/m with the mesh and the thickness.", "The cut breaks 13.3 Ho–Ga (3.13 to 3.19 Å), 13.3 Ho–Pd (2.89 to 3.13 Å), 4.4 Ho–Ho (3.52 Å) and 4.4 Pd–Ga (2.58 Å) bonds per nm², for the two new faces together.", "The slab is bare and stoichiometric. A learned potential (PET-OMat) chose its cut and starting positions, from which r²SCAN relaxed it. A reconstruction may have been missed, and no other thickness was tried.", "The remaining notes are on the crystal's structure and ground state.", "Ho is calculated as trivalent, with its 4f electrons held in the core, so their moment and levels are left out. Its PAW file is pslibrary's, regenerated with an added f projector that was set by agreement with VASP."], "caution": "The crystal's structure or ground state is in some doubt; see the notes after the results.", "values": {"surface_energy_J_per_m2": 1.21, "work_function_eV": 3.33, "tensile_surface_stress_averaged_over_directions_N_per_m": 1.2, "outer_atoms_move_out_from_slab_middle_A": {"Ho": -0.16, "Pd": -0.35}}, "structure": {"cell": {"a": 6.884, "b": 4.431, "c": 7.552}, "sites": [["Ho", "4c", 0.0162, 0.25, 0.2004], ["Pd", "4c", 0.2829, 0.25, 0.9056], ["Ga", "4c", 0.179, 0.25, 0.5773]], "relaxed_in": "r²SCAN", "starting_structure": "a calculated one from the Materials Project", "slab": {"atoms": 36, "thickness_A": 15.3, "surface_cell": {"a": 4.43, "b": 10.22, "gamma": 90.0}}}, "ground_state": {"method": "r²SCAN", "program": "our DFT code", "energy_above_hull_meV_per_atom": 0, "magnetic_order_without_4f_moments": "none"}, "notes_on_the_results": {"notes": ["The remaining notes are on the crystal's structure and ground state.", "Learned potentials relaxed some other structures of this formula and put them higher, and DFT didn't calculate them, so one may still be lower."]}, "run_times": {"this_property": ["The learned potential PET-OMat, first guess at the structure, which DFT may not use (12 atoms): 9 s on 4 vCPUs (AMD EPYC).", "The learned potential PET-OMat, screening and relaxations of candidate slabs, 3 runs (at most 112 atoms): from 59 s (1 face) to 5.8 min (13 faces) on 16 vCPUs (AMD EPYC), summing to 7.8 min.", "Our DFT code, r²SCAN relaxation in a fixed cell, 6 runs (cell with vacuum): from 46 s (24 atoms, 45 k-points, 5 steps) to 6.9 min (48 atoms, 27 k-points, 6 steps) on 16 vCPUs (Intel Xeon), summing to 13 min.", "Our DFT code, r²SCAN single point, 10 runs: from 22 s (12 atoms, 936 k-points) to 6.2 min (48 atoms, 52 k-points, cell with vacuum) on 16 vCPUs, summing to 15 min.", "Together these used 9.5 vCPU-hours.", "These runs were for 6 cuts of its faces together."]}}